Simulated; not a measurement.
{"formula": "MnPd5Zn4", "space_group": "P4/mmm", "property": "electric field gradients and quadrupole couplings", "method": {"name": "r²SCAN", "program": "our DFT code", "known_error": "In our tests on 74 crystals, none a known magnet or with a U, 83 quadrupole couplings lay typically 10% from the measured ones, but small ones can be far off, and in four salts with nearly degenerate d orbitals Fe's Mössbauer splittings were mostly 1.6 to 3 times too large."}, "notes": ["The gradients are for atoms at rest. Vzz is the tensor's principal value of largest size. A coupling is the size of eQVzz/h, for the isotope's tabulated quadrupole moment Q (Stone, IAEA, INDC(NDS)-0833, 2021). A site's number counts its element's sites in the structure's order.", "The gradients are those of the magnetic state, whose order, uneven filling of the orbitals or slight distortion can give a site a gradient or an asymmetry that the structure's symmetry forbids. Where it makes a site's atoms differ, the largest is given. An NQR line leaves out the hyperfine field of that order, which would split it.", "The remaining notes are on the crystal's structure and ground state.", "r²SCAN can give a metal moments that are too large, or that the real one lacks, and can choose the wrong order."], "caution": "Some of these results are doubtful; see the notes after them.", "structure": {"cell": {"a": 2.877, "c": 17.036}, "sites": [["Mn", "1a", 0, 0, 0], ["Pd", "1d", 0.5, 0.5, 0.5], ["Pd", "2h", 0.5, 0.5, 0.106], ["Pd", "2h", 0.5, 0.5, 0.3026], ["Zn", "2g", 0, 0, 0.204], ["Zn", "2g", 0, 0, 0.4013]], "relaxed_in": "r²SCAN", "starting_structure": "a calculated one from the Alexandria database"}, "values": {"sites": {"Mn": {"Vzz_1e21_V_per_m2": -2.1, "asymmetry": 0.0, "Vzz_axis": "along c", "isotope": "55Mn", "quadrupole_coupling_size_MHz": 16.7, "highest_NQR_line_MHz": 5.02}, "Pd1": {"Vzz_1e21_V_per_m2": 4.94, "asymmetry": 0.0, "isotope": "105Pd", "quadrupole_coupling_size_MHz": 78.9, "highest_NQR_line_MHz": 23.7}, "Pd2": {"Vzz_1e21_V_per_m2": 5.14, "asymmetry": 0.0, "isotope": "105Pd", "quadrupole_coupling_size_MHz": 82.0, "highest_NQR_line_MHz": 24.6}, "Pd3": {"Vzz_1e21_V_per_m2": 4.64, "asymmetry": 0.0, "isotope": "105Pd", "quadrupole_coupling_size_MHz": 74.0, "highest_NQR_line_MHz": 22.2}, "Zn1": {"Vzz_1e21_V_per_m2": -2.01, "asymmetry": 0.0, "isotope": "67Zn", "quadrupole_coupling_size_MHz": 5.92, "highest_NQR_line_MHz": 1.77}, "Zn2": {"Vzz_1e21_V_per_m2": -1.9, "asymmetry": 0.0, "isotope": "67Zn", "quadrupole_coupling_size_MHz": 5.6, "highest_NQR_line_MHz": 1.68}}}, "ground_state": {"method": "r²SCAN", "program": "our DFT code", "energy_above_hull_meV_per_atom": 2, "magnetic_order": "antiferromagnetic"}, "notes_on_the_results": {"notes": ["By Löwdin's projections, Mn's d orbitals hold 5.44 electrons, and dxy + dx²−y² − (dxz + dyz)/2 − dz² is −0.03, with z along the axis of Vzz. These counts move charge from anions to cations, so they compare only between sites with like neighbours, and to about 0.03 electron. A positive imbalance makes Vzz more positive, but uneven p orbitals, which aren't counted, often outweigh it.", "The gradient at Pd1, Pd2 and Pd3 is what is left of large parts that cancel. In our repeats of gradients over 0.3 × 10²¹ V/m² that passed our other checks, our DFT code's and VASP's sizes differed by over a quarter at 3 of 36 sites of Pd and 12 of 55 of Pt.", "At Pd1, Pd2, Pd3, Zn1 and Zn2, a coarser mesh of k-points may change the gradient by up to a quarter, or by 0.04 × 10²¹ V/m² where it is small.", "The remaining notes are on the crystal's structure and ground state.", "The crystal's relaxation moved far from the starting structure."]}, "run_times": {"this_property": ["Our DFT code, r²SCAN single point with electric field gradients, 2 runs (20 atoms, spin-polarised): 28 s (288 k-points) and 74 s (676 k-points) on 16 vCPUs (AMD EPYC).", "Our DFT code, r²SCAN single point (20 atoms, 288 k-points, spin-polarised): 36 s on 16 vCPUs (AMD EPYC).", "Together these used 37 vCPU-minutes."]}}